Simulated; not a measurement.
{"formula": "CaY2Zn", "space_group": "P4mm", "property": "altermagnetism and spin splitting", "method": {"name": "r²SCAN", "program": "dft", "known_error": "Its classing of a given order agreed with a second analysis for all 137 antiferromagnets in our tests, so it is as sure as the calculated order and structure."}, "notes": ["The remaining notes are on the crystal's structure and ground state.", "r²SCAN can give a metal moments that are too large, or that the real one lacks, and can choose the wrong order."], "caution": "The crystal's structure or ground state is in some doubt; see the notes after the results.", "values": {"is_altermagnet": false, "largest_spin_moment_within_a_sphere_μB": 0.49}, "structure": {"cell": {"a": 3.611, "c": 9.139}, "sites": [["Ca", "1a", 0, 0, 0], ["Y", "1a", 0, 0, 0.3942], ["Y", "1b", 0.5, 0.5, 0.6686], ["Zn", "1b", 0.5, 0.5, 0.2127]], "relaxed_in": "r²SCAN", "starting_structure": "a calculated one from the Alexandria database"}, "ground_state": {"method": "r²SCAN", "program": "dft", "energy_above_hull_meV_per_atom": 88, "magnetic_order": "antiferromagnetic", "kind_of_order_is_decided_in_this_method": false}, "notes_on_the_results": {"notes": ["In the calculated order, spins are parallel out to 8.07 Å, and opposed in all of the Y2–Y2 pairs at 9.14 Å and in all at 9.83 Å. That leaves out the Y atoms with smaller moments. An element's sites are numbered as they come in the structure. The real crystal's pattern can be another.", "It isn't an altermagnet, since a translation takes one spin's atoms to the other's, which makes the two spins' bands the same at every k-point. None of the orders that were searched is one.", "The remaining notes are on the crystal's structure and ground state.", "The magnetic order is undecided, since the lowest states are too close to rank with confidence."]}}